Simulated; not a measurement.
{"formula": "TaOI2", "space_group": "C2/m", "property": "orbital make-up of the electronic states", "method": {"name": "r²SCAN+rVV10, with Löwdin's projections of the states", "program": "our DFT code", "known_error": "In our tests on 61 crystals, our DFT code and VASP agreed within 0.05 eV on a centre and 1 point on a share nine times in ten, but another choice of orbitals often changes a share by 10 to 60% of itself, and typically moves a centre by 0.1 eV, or by 0.3 for an early metal's d and 0.7 for a metal's p."}, "notes": ["Our DFT code projects the states on free atoms' orbitals, made orthogonal by Löwdin's method, and our own script averages over energy, so counts and shares are approximate.", "A shell's centre is the mean energy of the middle 80% of its filled states, over all its element's atoms, and its marks are the means around their 10% and 90% points. Its count includes its share of the bonds, so a formally empty shell has one too.", "What a shell has below the lowest energy that is counted, as in the 2s bands of N, O and F, is left out, so its count can be short.", "Energies are from the valence-band top, and states are counted down to −12 eV. A shell may have gaps between its marks, so its centre is a mean and needn't be a level. Weight in a distant band can pull a mark far out, and the centre too.", "The shares of the highest filled and the lowest empty state are means over any states that are degenerate with them. Those within 0.3 eV can differ, since a flatter band nearby can outweigh that state.", "The rest of the states lies in shells that aren't named, such as most elements' outer s, or in no orbital, as between the atoms. Most metals' empty p shells aren't projected on, so their neighbours' counts and shares take in part of that weight.", "These states are calculated without spin–orbit coupling, which would split I 5p and Ta 5d.", "The remaining notes are on the crystal's structure and ground state.", "The gap of a halide in r²SCAN+rVV10 is typically 25 to 35% too narrow, by our tests."], "structure": {"cell": {"a": 15.443, "b": 3.864, "c": 7.461, "beta": 105.29}, "sites": [["Ta", "4i", 0.0004, 0, 0.2945], ["O", "4i", 0.5007, 0, 0.2874], ["I", "4i", 0.1263, 0, 0.0679], ["I", "4i", 0.1547, 0, 0.5863]], "relaxed_in": "r²SCAN+rVV10", "starting_structure": "a measured one from the Crystallography Open Database"}, "values": {"filled_shells": {"Ta 5d": {"electrons_per_atom": 3.1, "centre_eV": -3.06, "lower_mark_eV": -5.7, "upper_mark_eV": -0.2}, "O 2p": {"electrons_per_atom": 4.8, "centre_eV": -4.33, "lower_mark_eV": -6.5, "upper_mark_eV": -2.3}, "I 5p": {"electrons_per_atom": 5.1, "centre_eV": -2.77, "lower_mark_eV": -4.8, "upper_mark_eV": -1.2}}, "shares_within_0.3_eV_of_the_valence_band_top_percent": {"Ta 5d": 78, "I 5p": 16, "O 2p": 1, "the rest": 4}, "shares_within_0.3_eV_of_the_conduction_band_bottom_percent": {"Ta 5d": 84, "I 5p": 13, "O 2p": 2, "the rest": 1}, "shares_of_the_highest_filled_state_percent": {"Ta 5d": 73, "I 5p": 20, "O 2p": 3, "the rest": 4}, "shares_of_the_lowest_empty_state_percent": {"Ta 5d": 82, "I 5p": 16, "O 2p": 1, "the rest": 1}}, "ground_state": {"method": "r²SCAN+rVV10", "program": "our DFT code", "energy_above_hull_meV_per_atom": 0, "magnetic_order": "none"}, "run_times": {"this_property": ["Our DFT code, r²SCAN+rVV10 single point with density of states (8 atoms, 196 k-points, 1,800-point k-mesh for the density of states): 39 s on 16 vCPUs (AMD EPYC)."]}}